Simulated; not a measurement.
{"formula": "Mg3Te2Se", "space_group": "Cc", "property": "point defect", "of": {"defect": "Se on Te's site", "site": ["Te", "4a", 0.3874, 0.254, 0.6392]}, "method": {"name": "HSE06 supercell at one k-point, with the atoms held where r²SCAN+rVV10 left them after a search in PBEsol, and corrected for its size", "program": "VASP 6.6.1, with our DFT code for the band gap and the permittivities, and pydefect 0.10.1 for the correction", "known_error": "This sort of defect wasn't checked systematically, but donors' levels deeper than 0.1 eV were 0.3 eV from measured ones on average, and anion vacancies' 0.5 eV; it binds localised holes less deeply than our study in r²SCAN, by up to 2 eV in the widest gaps."}, "notes": ["An electron that might trap itself beside it wasn't sought. Only the nearest neighbours are listed, so longer bonds may be left out.", "The remaining notes are on the crystal's structure and ground state.", "The gap in r²SCAN+rVV10 is typically 20 to 30% too narrow, by our tests.", "With spin–orbit coupling a gap in r²SCAN+rVV10 is usually too narrow, so it needn't be nearer the real one than the gap without."], "caution": "Some of these results are doubtful; see the notes after them.", "values": {"host_band_gap_eV": 3.2, "stable_charges": [0], "transition_levels": []}, "structure": {"cell": {"a": 7.672, "b": 13.301, "c": 7.658, "beta": 109.33}, "sites": [["Mg", "4a", 0, 0.0735, 0], ["Mg", "4a", 0.0055, 0.239, 0.5225], ["Mg", "4a", 0.0302, 0.416, 0.023], ["Te", "4a", 0.3851, 0.0843, 0.1393], ["Te", "4a", 0.3874, 0.254, 0.6392], ["Se", "4a", 0.3868, 0.4202, 0.1406]], "relaxed_in": "r²SCAN+rVV10", "starting_structure": "a calculated one from the Alexandria database"}, "ground_state": {"method": "r²SCAN+rVV10", "program": "our DFT code", "energy_above_hull_meV_per_atom": 18, "magnetic_order": "none"}, "notes_on_the_results": {"notes": ["Charges from +2 to −2 were calculated, in a supercell of 48 atoms whose images lie 11.7 Å apart. There, at one mean-value k-point, away from Γ, VASP relaxed 17 defect structures with PBEsol, and then, with r²SCAN+rVV10, the best at each charge that the defect held. A relaxation stops, often at its first step in the second functional, once it is predicted to gain under 4 meV more in the first or 8 meV in the second, and that gain is counted. One that runs out of steps may have up to 50 meV left. The size correction (after Kumagai and Oba) uses a static permittivity of 7.1. Of two sites it is on the one that is lowest at a charge of 0, by 0.01 eV in PBEsol. Its other charges were started only there, and on another site its levels may differ.", "VASP then ran HSE06 on two of the defect's structures and on the perfect cell, with the atoms held. Those are the states that were stable in r²SCAN or might become so, and the hybrid hasn't tested any other charge. The valence-band top is the perfect cell's highest level, moved by r²SCAN's step from its k-point to the true top, and the gap of 3.2 eV is HSE06's by our DFT code. These values leave out spin–orbit coupling, which narrows the ground state's gap by 0.19 eV.", "The defect is neutral at every Fermi level, with no level found in the gap. No positive state was found to be stable in the gap. No negative state was found to be stable in the gap.", "Counting from the valence-band top, the study from r²SCAN+rVV10's energies, in the same gap, has (+1/0) at 0.13 eV. That study's energy at a charge of +1 isn't plain r²SCAN's, whose self-interaction tends to spread a carrier. The trapped hole's energy is taken from its orbital, as calculated in the same structure without that carrier.", "At a charge of 0, it has 4 Mg at 2.61 Å, where Te had 4 Mg at 2.78 Å.", "In HSE06 some of the charge is in a band at a charge of +1, so that state is left out.", "At a charge of −2 at least one starting structure didn't settle, or rearranged the whole cell, and is left out.", "HSE06 often makes so wide a gap too narrow, by a few tenths of an eV or, in the widest, by over 2 eV, so levels may lie further from one edge or both than is given, and one just inside the true gap may be missed."]}, "run_times": {"this_property": ["Our DFT code, r²SCAN single point, 2 runs (12 atoms): 9 s (3×3×3 k-mesh) and 24 s (5×5×5 k-mesh) on 4 vCPUs (AMD EPYC).", "Our DFT code, r²SCAN single point with band energies (12 atoms, 3×3×3 k-mesh, bands at 72 k-points): 13 s on 16 vCPUs (AMD EPYC).", "Our DFT code, r²SCAN single point with band energies (12 atoms, 3×3×3 k-mesh, bands at 13 k-points): 17 s on 4 vCPUs (AMD EPYC).", "Our DFT code, HSE06 single point with band energies (12 atoms, 20 k-points, bands at 2 k-points): 1.7 min on 16 vCPUs (AMD EPYC).", "Our DFT code, r²SCAN single point with band energies (12 atoms, 4×4×4 k-mesh, bands at 4 k-points): 24 s on 4 vCPUs (AMD EPYC).", "Our DFT code, r²SCAN DFPT Γ-point phonons, permittivity and Born charges with their ground state (12 atoms, 3×3×3 k-mesh, further k-points of its own for the field's response): 80 s on 16 vCPUs (AMD EPYC).", "pydefect, finite-size charge corrections, 19 runs: 2 to 4 s each on 4 vCPUs (AMD EPYC), summing to 50 s.", "Its runs, timed or not, include those on the perfect crystal, and the semilocal search for the defect's structures."]}}